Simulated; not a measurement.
{"formula": "Rb3Tl3As2", "space_group": "Cmcm", "property": "electric field gradients and quadrupole couplings", "method": {"name": "r²SCAN+rVV10", "program": "dft", "known_error": "In our tests on 74 crystals, 83 quadrupole couplings of various elements lay typically 10% from the measured ones, and within 25% four times in five, though small ones can be far off."}, "notes": ["The gradients are for atoms at rest. Vzz is the tensor's principal value of largest size. A coupling is the size of eQVzz/h, for the isotope's tabulated quadrupole moment Q (Stone, IAEA, INDC(NDS)-0833, 2021). A site's number counts its element's sites in the structure's order.", "Spin–orbit coupling is left out, which can move the gradients at and beside Tl. In our tests it moved some heavy elements' by next to nothing, and Bi's in Bi₂Se₃ by over half.", "We haven't compared a gradient at Tl1 and Tl2 with measurement, so the known error doesn't cover it."], "structure": {"cell": {"a": 4.829, "b": 13.243, "c": 17.05}, "sites": [["Rb", "4c", 0, 0.1411, 0.25], ["Rb", "8f", 0, 0.443, 0.1023], ["Tl", "4c", 0, 0.8583, 0.25], ["Tl", "8f", 0, 0.1495, 0.0349], ["As", "8f", 0, 0.2689, 0.6155]], "relaxed_in": "r²SCAN+rVV10", "starting_structure": "a guess, made by putting other elements into another crystal's structure, and relaxing or resizing it with learned potentials"}, "values": {"sites": {"Rb1": {"Vzz_1e21_V_per_m2": 2.33, "asymmetry": 0.29, "isotope": "87Rb", "quadrupole_coupling_size_MHz": 7.51, "highest_NQR_line_MHz": 3.81}, "Rb2": {"Vzz_1e21_V_per_m2": 4.0, "asymmetry": 0.52, "isotope": "87Rb", "quadrupole_coupling_size_MHz": 12.9, "highest_NQR_line_MHz": 6.73}, "Tl1": {"Vzz_1e21_V_per_m2": 34.1, "asymmetry": 0.06}, "Tl2": {"Vzz_1e21_V_per_m2": 4.99, "asymmetry": 0.19}, "As": {"Vzz_1e21_V_per_m2": -9.03, "asymmetry": 0.54, "Vzz_axis": "at 78° to its shortest bond (to Tl)", "isotope": "75As", "quadrupole_coupling_size_MHz": 67.9, "highest_NQR_line_MHz": 35.6}}}, "ground_state": {"method": "r²SCAN+rVV10", "program": "dft", "energy_above_hull_meV_per_atom": 0, "magnetic_order": "none"}, "notes_on_the_results": {"notes": ["By Löwdin's projections, As's p orbital along the axis of Vzz holds 1.43 electrons, and the two across it 1.22 each on average. These counts move charge from anions to cations, so they compare only between sites with like neighbours, and to about 0.03 electron. In our tests such counts followed large changes of a gradient, but not always those of about 10%.", "At Rb1, Rb2, Tl1 and Tl2, a coarser mesh of k-points may change the gradient by up to a quarter, or by 0.04 × 10²¹ V/m² where it is small.", "The remaining notes are on the crystal's structure and ground state.", "Spin–orbit coupling takes the ground state's density of states at the Fermi level from 0.25 to 0.31 per eV per atom."]}, "run_times": {"this_property": ["r²SCAN+rVV10 single point with electric field gradients, 2 runs (16 atoms): 29 s (160 k-points) and 73 s (450 k-points) on 16 vCPUs (Intel Xeon).", "r²SCAN+rVV10 single point (16 atoms, 160 k-points): 46 s on 16 vCPUs (Intel Xeon).", "Together these used 39 vCPU-minutes."]}}